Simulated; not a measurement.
{"formula": "Rb3Na2HgF9", "space_group": "P-3m1", "property": "band gap", "method": {"name": "HSE06, without phonons or spin–orbit coupling", "program": "dft", "known_error": "We have no test on such magnets, and in our tests on 44 magnetic insulators of 3d metals HSE06 missed the measured gap by 0.7 eV on average."}, "notes": ["The least direct gap is taken within one spin.", "HSE06 with spin–orbit coupling isn't set up here for magnets.", "Spin–orbit coupling, which is left out, may change this gap.", "The remaining notes are on the crystal's structure and ground state.", "Without a U, r²SCAN can turn an insulating oxide or halide with moments into a metal.", "r²SCAN can give a metal moments that are too large, or that the real one lacks, and can choose the wrong order."], "caution": "The crystal's structure or ground state is in some doubt; see the notes after the results.", "values": {"band_gap_eV": 0.48, "gap_type": "indirect", "valence_top_at": "Γ", "conduction_bottom_at": "L", "least_direct_gap_eV": 0.53, "least_direct_gap_at": "L", "band_gap_with_spin_orbit_eV": null, "sizes_of_the_largest_moments_within_atomic_spheres_μB": {"Hg": 0.57, "F": 0.23}}, "structure": {"cell": {"a": 6.177, "c": 7.638}, "sites": [["Rb", "1a", 0, 0, 0], ["Rb", "2d", "1/3", "2/3", 0.2847], ["Na", "2d", "1/3", "2/3", 0.8381], ["Hg", "1b", 0, 0, 0.5], ["F", "3e", 0.5, 0, 0], ["F", "6i", 0.1596, 0.8404, 0.6591]], "relaxed_in": "r²SCAN", "starting_structure": "a calculated one from the Alexandria database"}, "ground_state": {"method": "r²SCAN", "program": "dft", "energy_above_hull_meV_per_atom": 22, "band_gap_eV": 0.0, "band_gap_with_spin_orbit_eV": 0.0, "magnetic_order": "ferromagnetic"}, "notes_on_the_results": {"notes": ["Both edges belong to the minority spin.", "The remaining notes are on the crystal's structure and ground state.", "The Hg ions lie on a symmetry axis and, by a rough count from the net moment, may have their d level partly filled. Uniform strains that split it led to no clearly lower state, but no run started from a Jahn–Teller distortion that alternates from ion to ion. So r²SCAN could have missed a gap that needs such a distortion, or an order of the orbitals or charges.", "The ground state's Fermi level lies about 0.2 eV below a gap of about 4.4 eV, with 2 holes between them for every 15 atoms."]}, "run_times": {"this_property": ["HSE06 single point (15 atoms, 72 k-points, spin-polarised): 20 s on 16 vCPUs (AMD EPYC).", "HSE06 single point with band energies (15 atoms, 72 k-points, bands at 5 k-points, spin-polarised): 92 s on 16 vCPUs (Intel Xeon).", "Together these used 30 vCPU-minutes."]}}